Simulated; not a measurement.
{"formula": "Ra2SmBiO6", "space_group": "Fm-3m", "property": "refractive index and optical absorption", "method": {"name": "r²SCAN by independent particles, moved to HSE06's gap, without excitons, local fields, phonons or spin–orbit coupling", "program": "our DFT code", "known_error": "We have no test with 4f electrons held in the core, and in our tests on 54 other crystals with direct gaps over 1.2 eV, it missed the refractive index measured below the gap by 3% on average."}, "notes": ["If p, d or f levels of Bi form a band edge, spin–orbit coupling mixes them, which can brighten a weak or forbidden transition, though not one that parity forbids. The 4f electrons of Sm are held in the core, so every transition from or to them is missing, and the real crystal can absorb light below these onsets.", "The onsets share the error of HSE06's gap. In our tests on six semiconductors with 4f electrons in the core, HSE06's gap was narrower than the measured one, mostly an edge of absorption, by 0.35 eV on average and by up to 0.6.", "The remaining notes are on the crystal's structure and ground state.", "Nearly all the compounds of Ra from which the hull is built are copies of like elements' compounds, so a missing competing phase is likelier than usual.", "Sm is calculated as trivalent, with its 4f electrons held in the core, so their moment and levels are left out. Its PAW file is pslibrary's, regenerated with an added f projector that was set by agreement with VASP.", "Sm's empty 4f level may really lie below the conduction band, and narrow the gap.", "The gap in r²SCAN is usually too narrow, unless a real 4f level lies inside it.", "The ground state's values with spin–orbit coupling are our DFT code's without it, plus the changes that VASP finds in r²SCAN, since our DFT code can't add it with our PAW files that hold 4f electrons in the core."], "values": {"refractive_index_at_long_wavelengths": 2.04, "electronic_permittivity": 4.17, "refractive_index_at_589_nm": 2.1, "abbe_number": 26, "onset_of_direct_absorption_at_1_per_μm_eV": 4.17, "onset_above_band_gap_eV": 0.47, "onset_of_direct_absorption_at_10_per_μm_eV": 4.43, "direct_absorption_at_589_nm_per_μm": 0, "efficiency_of_an_ideal_solar_cell_0.5_μm_thick_by_direct_absorption_percent": 0.0}, "structure": {"cell": {"a": 8.783}, "sites": [["Ra", "8c", 0.25, 0.25, 0.25], ["Sm", "4a", 0, 0, 0], ["Bi", "4b", 0.5, 0.5, 0.5], ["O", "24e", 0.2604, 0, 0]], "relaxed_in": "r²SCAN", "starting_structure": "a guess, made by putting other elements into a known structure and scaling its cell"}, "ground_state": {"method": "r²SCAN", "program": "our DFT code", "energy_above_hull_meV_per_atom": 0, "magnetic_order_without_4f_moments": "none"}, "notes_on_the_results": {"notes": ["Every transition is moved up by 1.04 eV, which makes the least direct gap 3.72 eV, as in HSE06. That is also its band gap, to within 0.02 eV.", "The transition across r²SCAN's least direct gap, at X, is forbidden or nearly so: its Kane energy 2|p|²/m is under 0.01 eV. The first transition at that point whose mean Kane energy is 1 eV or more lies 0.92 eV higher.", "Direct absorption that is under 1 per μm, but can still matter in a thick piece, begins at the least direct gap of 3.72 eV.", "Up to 11 eV, the mean ε₂, smoothed by 0.1 eV, has peaks of 5.3 at 4.9 eV and 6.3 at 8.1 eV."]}, "run_times": {"this_property": ["Our DFT code, HSE06 single point (10 atoms, 4×4×4 k-mesh): 48 s on 16 vCPUs (Intel Xeon).", "Our DFT code, r²SCAN single point with independent-particle optics, 2 runs (10 atoms, 5×5×5 k-mesh): 9 s (1 k-point for the optics, 33 empty bands) and 60 s (50 empty bands, k·p interpolation between the k-points) on 4 vCPUs (Intel Xeon).", "Together these used 17 vCPU-minutes."]}}